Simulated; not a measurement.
{"formula": "Zr3Mn2Ga", "space_group": "P4/mmm", "property": "electric field gradients and quadrupole couplings", "method": {"name": "r²SCAN", "program": "dft", "known_error": "In our tests on 74 crystals, none a known magnet or with a U, 83 quadrupole couplings lay typically 10% from the measured ones, but small ones can be far off, and in four salts with nearly degenerate d orbitals Fe's Mössbauer splittings were mostly 1.6 to 3 times too large."}, "notes": ["The gradients are for atoms at rest. Vzz is the tensor's principal value of largest size. A coupling is the size of eQVzz/h, for the isotope's tabulated quadrupole moment Q (Stone, IAEA, INDC(NDS)-0833, 2021). A site's number counts its element's sites in the structure's order.", "The gradients are those of the magnetic state, whose order, uneven filling of the orbitals or slight distortion can give a site a gradient or an asymmetry that the structure's symmetry forbids. Where it makes a site's atoms differ, the largest is given. An NQR line leaves out the hyperfine field of that order, which would split it.", "The remaining notes are on the crystal's structure and ground state.", "r²SCAN can give a metal moments that are too large, or that the real one lacks, and can choose the wrong order.", "r²SCAN's large moments on Mn made several metals' volumes over 5% too large in our tests."], "caution": "Some of these results are doubtful; see the notes after them.", "structure": {"cell": {"a": 3.081, "c": 11.92}, "sites": [["Zr", "1a", 0, 0, 0], ["Zr", "2g", 0, 0, 0.3355], ["Mn", "2h", 0.5, 0.5, 0.1673], ["Ga", "1d", 0.5, 0.5, 0.5]], "relaxed_in": "r²SCAN", "starting_structure": "a guess, made by putting other elements into a known structure and scaling its cell"}, "values": {"sites": {"Zr1": {"Vzz_1e21_V_per_m2": -1.78, "asymmetry": 0.0, "isotope": "91Zr", "quadrupole_coupling_size_MHz": 7.6, "highest_NQR_line_MHz": 2.28}, "Zr2": {"Vzz_1e21_V_per_m2": 1.01, "asymmetry": 0.0, "isotope": "91Zr", "quadrupole_coupling_size_MHz": 4.28, "highest_NQR_line_MHz": 1.29}, "Mn": {"Vzz_1e21_V_per_m2": -1.11, "asymmetry": 0.0, "isotope": "55Mn", "quadrupole_coupling_size_MHz": 8.85, "highest_NQR_line_MHz": 2.65}, "Ga": {"Vzz_1e21_V_per_m2": -7.4, "asymmetry": 0.0, "Vzz_axis": "along c", "isotope": "69Ga", "quadrupole_coupling_size_MHz": 30.6, "highest_NQR_line_MHz": 15.3}}}, "ground_state": {"method": "r²SCAN", "program": "dft", "energy_above_hull_meV_per_atom": 142, "magnetic_order": "antiferromagnetic"}, "notes_on_the_results": {"notes": ["By Löwdin's projections, Ga's p orbital along the axis of Vzz holds 0.95 electrons, and the two across it 0.75 each on average. These counts move charge from anions to cations, so they compare only between sites with like neighbours, and to about 0.03 electron. In our tests such counts followed large changes of a gradient, but not always those of about 10%.", "At Zr1, Zr2 and Mn, a coarser mesh of k-points may change the gradient by up to a quarter, or by 0.04 × 10²¹ V/m² where it is small.", "The remaining notes are on the crystal's structure and ground state.", "The crystal's relaxation moved far from the starting structure."]}, "run_times": {"this_property": ["r²SCAN single point with electric field gradients, 2 runs (6 atoms, spin-polarised): 38 s (1,734 k-points) and 73 s (3,380 k-points) on 16 vCPUs (AMD EPYC).", "r²SCAN single point (6 atoms, 768 k-points, spin-polarised): 59 s on 4 vCPUs (AMD EPYC).", "Together these used 34 vCPU-minutes."]}}